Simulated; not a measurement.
{"property": "migration barrier of a dopant or an impurity", "host": "AlAs", "host_structure": "zinc-blende", "guest": "Ge", "defect": "interstitial Ge", "charge": 0, "unpaired_electrons": 0, "choice_of_charge": "A rough first look in r²SCAN tried the charges +4, +2 and 0. This one was taken as the lowest of those over part of the gap. It needn't be the stable one at a given Fermi level.", "definition": "The highest point of the lowest path that was found on which the guest can travel without end in at least one direction, counted from the defect's lowest form (a form is a relaxed local minimum), at a fixed charge and spin. As for diffusion in equilibrium, the path needn't pass through that form, though a guest that starts there has to get out of it first. The guest may take a host atom's site while that atom stays beside it (within 3.3 Å for the lowest form, unless the path has a lower one, and about 4.7 Å on the way, or 0.3 Å more in the larger cell). It leaves out the energy to form the defect, and any trapping at others.", "method": "Plane-wave PAW DFT in our DFT code, on the host's r²SCAN lattice, with the supercell fixed and all atoms free. Forms were relaxed from many starts and joined by climbing-image elastic bands, in r²SCAN at 420 eV, in 64 sites with 2×2×2 k-points. The search then went on from its low forms and hops in 216 sites with one mean-value k-point. In all it took 234 relaxations and 162 bands in r²SCAN. r²SCAN's barrier is from single points on the deciding structures, at 520 eV with 2×2×2 k-points. HSE06's adds to each of those the change from r²SCAN to HSE06 in the 64-site cell, where both relaxed the forms and the bands. HSE06 had no search of its own. The barrier has no spin polarisation. Single points at 420 eV, with the searches' k-points, then tested the lowest form and the highest saddle against r²SCAN's triplet and, if that lay under 2.5 eV above, against a start with opposite spins. Warnings about magnetism can come from those. There is no zero-point, thermal, spin–orbit or added dispersion term.", "known_errors": "Against measured barriers of interstitials, r²SCAN missed 13 in covalent semiconductors, mostly silicon, by 0.11 eV on average (at worst 0.75 too low); 5 of H, Li and He in TiO₂, SnO₂ and In₂O₃ by 0.42 eV on average (at worst 1.15 too low); and 10 loosely measured ones, most in nitrides, by 0.43 eV on average (at worst 1.15 too low). HSE06 did about as well. None was of a halogen or in HfO₂, ZrO₂ or Al₂O₃, and a measured barrier can include trapping or be along a harder direction. The search can miss a lower form or path. A second one, with other random starts and twice the effort, moved 3 of 97 barriers by over 0.1 eV. VASP, on the same structures, came within 0.02 eV of 18 r²SCAN barriers of closed-shell defects in hosts with a gap, on average, and 0.11 at worst.", "migration_barrier_eV": {"r2SCAN": 0.68, "HSE06": 0.66}, "r2SCAN_barrier_is_for_travel": "in all three dimensions", "directions": {"about": "These are r²SCAN's as relaxed, and those by extent count from form A. Directions and planes are in the conventional cell, and stand for their equivalents, which together may span more dimensions than one path does. All but the lowest had a lighter search, and so are upper bounds.", "r2SCAN_barriers_by_extent_of_travel_eV": {"in all three dimensions": 0.71}}, "path": {"about": "Structures and energies here are r²SCAN's as relaxed, before the final single points, and energies count from form A. A letter stands for all of a form's copies by symmetry, and a hop may be taken either way. Up to five of the lowest forms are listed, with those on the path. Other atoms than those named may lie well off their sites.", "forms": {"A": {"r2SCAN_energy_eV": 0.0, "is": "Ge between the sites. Nearest to the guest are 1 Al at 2.32 Å, 1 As at 2.43 Å and 1 Al at 2.66 Å."}, "B": {"r2SCAN_energy_eV": 0.15, "is": "Ge on a site of As, with a displaced As atom 2.5 Å from it. Nearest to the guest are 4 Al at 2.44 to 2.70 Å and 1 As at 2.52 Å."}, "C": {"r2SCAN_energy_eV": 0.15, "is": "Ge between the sites. Nearest to the guest are 1 Al at 2.30 Å, 2 As at 2.49 to 2.54 Å and 2 Al at 2.78 to 2.86 Å."}, "D": {"r2SCAN_energy_eV": 0.26, "is": "Ge between the sites. Nearest to the guest are 4 Al at 2.50 to 2.56 Å and 4 As at 2.78 to 2.85 Å."}, "E": {"r2SCAN_energy_eV": 0.5, "is": "Ge between the sites. Nearest to the guest are 3 Al at 2.55 to 2.57 Å and 3 As at 2.57 Å."}}, "hops": [{"hop": 1, "between": ["A", "A"], "largest_moves": "Ge by 2.2 Å", "r2SCAN_energies_along_it_eV": [0.03, 0.17, 0.58, 0.71, 0.58, 0.24, 0.03], "is_the_highest": true}, {"hop": 2, "between": ["A", "A"], "largest_moves": "Ge by 1.6 Å", "r2SCAN_energies_along_it_eV": [0.03, 0.15, 0.29, 0.22, 0.13, 0.01]}], "a_sequence_of_hops_that_repeats": [1, 2], "at_the_highest_saddle": "Nearest to the guest are 1 As at 2.38 Å, 1 Al at 2.41 Å and 2 Al at 2.77 to 2.78 Å."}, "other_spins_with_energies_over_this_lowest_form": [{"unpaired_electrons": 2, "lowest_form_eV": {"r2SCAN": 0.4, "HSE06": 0.45}, "top_of_its_path_eV": {"r2SCAN": 0.61, "HSE06": 0.67}}], "r2SCAN_as_relaxed_by_sites_in_the_supercell_eV": {"64": 0.65, "216": 0.71, "64, for the larger cell's form and saddle": 0.65}, "structures": {"about": "The cells are the host's r²SCAN ones. The atoms are those within 4.5 Å of the guest, in Å from it, as r²SCAN relaxed them. The saddle needn't lie beside the lowest form.", "space_group": "F-43m (216)", "conventional_cell_ang": [[5.678, 0.0, 0.0], [0.0, 5.678, 0.0], [0.0, 0.0, 5.678]], "supercell_ang": [[0.0, 0.0, 17.034], [17.034, 0.0, 0.0], [0.0, 17.034, 0.0]], "lowest_form": ["Ge 0.00 0.00 0.00", "Al 1.61 -0.10 1.66", "As -0.70 -2.21 -0.72", "Al -1.86 -0.38 -1.86", "As 2.74 1.13 -0.23", "As -0.24 1.16 2.78", "Al 1.09 2.37 -1.64", "Al -1.65 2.38 1.11", "As -3.18 1.02 -0.30", "As -0.31 1.03 -3.19", "As -0.28 3.87 -0.27", "Al -1.77 -3.30 1.15", "Al 1.16 -3.31 -1.79", "As 2.71 -1.91 2.73", "Al 4.02 -0.40 -1.67", "Al -1.68 -0.39 4.03", "As -3.09 -1.78 2.56", "As 2.56 -1.79 -3.10"], "highest_saddle": ["Ge 0.00 0.00 0.00", "As 1.68 -0.19 -1.68", "Al -0.65 -2.23 0.65", "Al 2.59 0.93 0.36", "Al -0.36 0.93 -2.59", "As -2.05 -0.73 2.05", "As 1.03 2.18 1.86", "As -1.86 2.18 -1.03", "Al -0.46 0.74 3.26", "Al -3.26 0.74 0.46", "Al -0.40 3.58 0.40", "As 1.01 -3.53 1.87", "As -1.87 -3.53 -1.01", "Al 2.59 -2.21 -2.59", "As 3.85 -0.63 1.79", "As -1.79 -0.63 -3.85"]}, "warnings_in_any_run_including_those_set_aside": {"cutoff_below_recommended": "The cutoff of 420 eV is below the recommended 500 eV.", "neb_end_point": "The last end point has a residual force of 0.102 eV/Å, so the barrier from this end point is underestimated.", "barrier_in_doubt": "The path is highest at an end point, so it has no barrier, to the accuracy of force_tolerance.", "lost_moment": "An atom or the cell lost its initial magnetic moment.", "changed_spin": "The magnetic moment of an atom or the cell changed by 0.2 Bohr magnetons between two SCF runs.", "neb_electronic_states": "The barrier may be based on energies from two different electronic states."}, "run_times": ["a first look at one charge, with several r²SCAN relaxations side by side, in our DFT code (65 atoms): 403 s on 16 vCPUs (AMD EPYC).", "a stretch of the search, which is many r²SCAN relaxations and elastic bands, in our DFT code, 16 runs (65 to 217 atoms): 2,406 to 8,152 s each on 16 vCPUs (AMD EPYC).", "r²SCAN single point, in our DFT code, 6 runs (65 atoms): 22 to 59 s each on 16 vCPUs (AMD EPYC).", "r²SCAN single point, at the higher cutoff and on the finer mesh, in our DFT code, 9 runs (217 atoms): 240 to 878 s each on 16 vCPUs (AMD EPYC, Intel Xeon).", "relaxations in r²SCAN and then in HSE06, in our DFT code, 5 runs (65 atoms): 157 to 554 s each on 16 vCPUs (AMD EPYC, Intel Xeon).", "elastic bands in r²SCAN and then in HSE06, with their ends' relaxations, in our DFT code, 3 runs (65 atoms): 1,178 to 1,352 s each on 16 vCPUs (AMD EPYC).", "HSE06 single point, in our DFT code, 2 runs (65 atoms): 161 to 557 s each on 16 vCPUs (AMD EPYC, Intel Xeon).", "r²SCAN single points that test a closed shell against spin-polarised states, in our DFT code (217 atoms): 1,464 s on 16 vCPUs (AMD EPYC).", "r²SCAN and HSE06 single points that test a closed shell against spin-polarised states, in our DFT code, 2 runs (65 atoms): 1,896 to 2,682 s each on 16 vCPUs (AMD EPYC).", "a stretch of the search, which is many r²SCAN relaxations and elastic bands, in our DFT code, 5 runs (217 atoms): 6,308 to 7,492 s each on 32 vCPUs (AMD EPYC).", "elastic bands in r²SCAN and then in HSE06, with their ends' relaxations, in our DFT code (65 atoms): 1,066 s on 32 vCPUs (AMD EPYC)."]}